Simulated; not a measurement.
{"formula": "Nb4V2Zn3C3", "space_group": "C2/c", "property": "Bader charges", "method": {"name": "r²SCAN, with Bader's analysis of the density", "program": "our DFT code", "known_error": "In our tests on over 100 crystals, our DFT code's and VASP's mean charges of an element differed by 0.01 e in the median, and by about 0.3 e at most, in perchlorates, where our DFT code's match a calculation with all the electrons."}, "notes": ["A Bader charge is not an oxidation state: in a salt it's usually smaller, and in an alloy it also counts how the atoms share the space.", "Our own script averages the atoms' charges, and gives any maximum of the density on a bond between two like atoms of a non-metal or metalloid to those atoms.", "Electrons between the atoms, as in an electride, count as an atom's unless the density has a maximum there."], "structure": {"cell": {"a": 9.192, "b": 5.307, "c": 13.642, "beta": 102.98}, "sites": [["Nb", "8f", 0.1144, 0.0806, 0.0929], ["Nb", "8f", 0.2176, 0.0849, 0.4071], ["V", "8f", 0.0589, 0.4153, 0.9221], ["Zn", "4e", 0, 0.8681, 0.25], ["Zn", "8f", 0.1427, 0.4407, 0.249], ["C", "4c", 0.25, 0.25, 0], ["C", "8f", 0.0812, 0.2561, 0.5001]], "relaxed_in": "r²SCAN", "starting_structure": "a calculated one from the Open Quantum Materials Database"}, "values": {"mean_charges_e": {"Nb": 1.29, "V": 1.19, "Zn": -0.64, "C": -1.87}, "mean_basin_volumes_Å3": {"Nb": 14.0, "V": 9.9, "Zn": 17.9, "C": 11.0}}, "ground_state": {"method": "r²SCAN", "program": "our DFT code", "energy_above_hull_meV_per_atom": 74, "magnetic_order": "none"}, "run_times": {"this_property": ["Our DFT code, r²SCAN single point with Bader charges (24 atoms, 300 k-points): 42 s on 16 vCPUs (Intel Xeon)."]}}